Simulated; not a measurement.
{"formula": "Li4GaF7", "space_group": "F-43m", "property": "band gap", "method": {"name": "HSE06, without phonons or spin–orbit coupling, but for the values that name the coupling", "program": "dft"}, "values": {"band_gap_eV": 8.75, "gap_type": "direct", "valence_top_at": "Γ", "conduction_bottom_at": "Γ", "least_direct_gap_eV": 8.75, "band_gap_with_spin_orbit_eV": 8.75}, "structure": {"cell": {"a": 8.203}, "sites": [["Li", "16e", 0.3739, 0.3739, 0.3739], ["Ga", "4a", 0, 0, 0], ["F", "4c", 0.25, 0.25, 0.25], ["F", "24f", 0.2331, 0, 0]], "relaxed_in": "r²SCAN", "starting_structure": "a calculated one, made by putting other elements into a structure from the Materials Project or the Crystallography Open Database and relaxing it with the learned potential PET-OMat"}, "ground_state": {"method": "r²SCAN", "program": "dft", "energy_above_hull_meV_per_atom": 39, "band_gap_eV": 7.25, "magnetic_order": "none"}, "notes_on_the_results": {"notes": ["Spin–orbit coupling doesn't change the gap in r²SCAN on this structure, and so is taken not to change HSE06's."], "on_the_method": {"known_error": "In our tests on 19 halides to which it gave over 6 eV, HSE06 was 2 eV narrower than the measured gap on average."}}, "run_times": {"this_property": ["HSE06 single point (12 atoms, 4×4×4 k-mesh): 11 s on 16 vCPUs (Intel Xeon).", "r²SCAN+SOC single point with band energies (12 atoms, 4×4×4 k-mesh, with a search for the band edges over many further k-points): 11 s on 16 vCPUs (Intel Xeon).", "Together these used 5.9 vCPU-minutes.", "Of these, the runs added for a study of the band edges with spin–orbit coupling (methods run: r²SCAN+SOC) used 2.9 vCPU-minutes.", "A calculation may also rest on runs that weren't added for it."]}}